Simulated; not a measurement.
{"conductor": "RuAl (CsCl type)", "space_group": "Pm-3m (221)", "shape": "a free-standing wire along [100]", "atoms_in_the_bare_cut's_repeat": "Al12Ru12", "nominal_diameter_nm_at_r²SCAN's_lattice": 1.17, "series": ["The wires of RuAl (CsCl type) along [100]", "Conductors' bare wires of about 1.25 nm in diameter"], "about": "The ballistic conductance counts the channels that are open along the current, with the atoms at rest. It's the most that this perfect periodic structure could pass, with ideal contacts, and isn't a resistivity: a real line conducts far less once it's longer than a mean free path, and roughness can scatter its surface's states most.", "method": "Plane-wave PAW DFT in VASP, in r²SCAN, PBEsol, RPBE and PBEsol+SOC, at 450 eV, with the datasets Al and Ru_pv, about 11 Å of vacuum and no dipole correction. The structure is r²SCAN's, and in PBEsol and RPBE it's scaled evenly to that method's own bulk volume, without being relaxed again. PBEsol+SOC adds spin–orbit coupling to PBEsol's converged potential, without further self-consistency. The self-consistent run, which gives the work function, has a Gaussian smearing of 0.06 eV, and k-points that span 60 Å or more. In its fixed potential we took the bands and their slopes at 66 k-points in r²SCAN, on a mesh that is 3 times as fine near the Fermi level. Our own script then continued each level linearly across its cell of that mesh, found the chemical potential at 300 K, and averaged the number of open channels over the electrons' energies. The bulk's values are calculated likewise, along the same direction. The nominal diameter and cross-section are those of a cylinder that holds the conductor's atoms at the bulk's mean volume for an atom. The excess energy is at 0 K, over as much of the bulk crystal as its atoms make. 1 fΩ m² is 10⁻¹⁵ Ω m², and one quantum is 77.5 µS.", "structure_found_by": "Of the round cuts of about this diameter through the crystal, we took the one that breaks the fewest bonds for its girth and keeps near the formula, by a count of bonds and not by DFT. It keeps r²SCAN's bulk lattice along its axis, in the shortest repeat. PBEsol relaxed all its atoms, both as cut and from a shaken start with no symmetry. The shaken one ended no lower, to within 8 meV, so r²SCAN then relaxed the other. Longer repeats and other packings weren't searched, so it needn't be the lowest form, and a real wire might reconstruct or break up. r²SCAN's relaxation has 0.1 eV of smearing, and k-points that span 40 Å or more. With those it also tried a start with parallel moments and one with mixed signs. The cell is 0.177 eV lower with moments, so it was relaxed again with them, and the other methods start from those. Each method's final run also started from larger moments, whose state is taken, with no further relaxation, if it's over 3 meV lower. r²SCAN was also searched again with its final run's settings, from parallel and mixed moments, and the lowest settled state is taken if it's over 3 meV lower, in that method alone and with no further relaxation. Another magnetic order may be lower still.", "tests": "Our sums gave free electrons' exact conductance within 1% in one, two and three dimensions, but they can miscount at a node or a small gap, usually upwards, unless the mesh there is very fine. Several metals' bulk conductances are within about 1% of those that a second code, our DFT code, gave by another method, and CoSi's and CuAl2's within 3%. A finer mesh moved most tested bulks' by at most about 1%. In six wires, of Cu, Ru, Mo, NiAl, CoSi and NbAs, a cutoff of 600 eV, 5 Å more vacuum or denser k-points in the self-consistent run moved r²SCAN's conductance by at most 1.3%, its excess energy by 0.2% and its work function by 0.09 eV (2%). Two other settings matter more. ", "lab_check": "The conductance hasn't been checked against measurements. The work functions missed our check, on 24 clean faces of ten elements, in films of 1.5 nm or more, against Derry, Kern and Worth's recommended values (as arXiv:1902.07811 quotes them). On average r²SCAN's were 0.28 eV (5.9%) off, PBEsol's 0.20 eV (4.2%) and RPBE's 0.41 eV (8.7%), mostly too low, where our mark was 5%. Their changes between faces were 38 to 43% off, against a mark of 35%, though about 89% had the right sign.", "doubts": ["Some of these results are doubtful; see the notes after them."], "results": {"r²SCAN": {"ballistic_conductance_along": {"[100]": {"in_quanta_of_2e2_over_h": 13.9, "per_area_of_the_cross_section_per_fOhm_m2": 1.01, "the_bulk's_per_fOhm_m2": 1.27, "over_the_bulk's": 0.794, "quanta_with_the_chemical_potential_shifted_by_eV": {"-0.2": 13.9, "-0.1": 12.3, "+0.1": 13.7, "+0.2": 12.9}, "percent_in_the_up_spin": 45, "conductivity_over_the_bulk's_if_all_states_had_one_lifetime": 0.613}}, "density_of_states_at_the_chemical_potential_per_eV_and_atom_of_the_conductor": 0.743, "the_bulk's_density_of_states": 0.773, "work_function_eV": 4.42, "excess_energy_eV_per_atom": 0.772, "excess_energy_per_nominal_surface_J_m2": 2.72, "moments_in_the_atoms'_spheres_muB": {"least": -1.14, "most": 0.6, "sum": 1.27}}, "PBEsol": {"lengths_scaled_by": 0.9978, "ballistic_conductance_along": {"[100]": {"in_quanta_of_2e2_over_h": 14.7, "per_area_of_the_cross_section_per_fOhm_m2": 1.07, "the_bulk's_per_fOhm_m2": 1.28, "over_the_bulk's": 0.838, "quanta_with_the_chemical_potential_shifted_by_eV": {"-0.2": 16.2, "-0.1": 14.8, "+0.1": 14.0, "+0.2": 11.0}, "conductivity_over_the_bulk's_if_all_states_had_one_lifetime": 0.589}}, "density_of_states_at_the_chemical_potential_per_eV_and_atom_of_the_conductor": 1.17, "the_bulk's_density_of_states": 0.794, "work_function_eV": 4.51, "excess_energy_eV_per_atom": 0.803, "excess_energy_per_nominal_surface_J_m2": 2.84, "moments_in_the_atoms'_spheres_muB": "none"}, "RPBE": {"lengths_scaled_by": 1.0125, "ballistic_conductance_along": {"[100]": {"in_quanta_of_2e2_over_h": 14.1, "per_area_of_the_cross_section_per_fOhm_m2": 1.0, "the_bulk's_per_fOhm_m2": 1.24, "over_the_bulk's": 0.807, "quanta_with_the_chemical_potential_shifted_by_eV": {"-0.2": 16.0, "-0.1": 15.4, "+0.1": 13.2, "+0.2": 11.4}, "percent_in_the_up_spin": 54, "conductivity_over_the_bulk's_if_all_states_had_one_lifetime": 0.552}}, "density_of_states_at_the_chemical_potential_per_eV_and_atom_of_the_conductor": 1.04, "the_bulk's_density_of_states": 0.855, "work_function_eV": 4.29, "excess_energy_eV_per_atom": 0.676, "excess_energy_per_nominal_surface_J_m2": 2.32, "moments_in_the_atoms'_spheres_muB": {"least": -0.02, "most": 0.53, "sum": 1.13}}, "PBEsol+SOC": {"lengths_scaled_by": 0.9978, "ballistic_conductance_along": {"[100]": {"in_quanta_of_2e2_over_h": 13.6, "per_area_of_the_cross_section_per_fOhm_m2": 0.99, "the_bulk's_per_fOhm_m2": 1.26, "over_the_bulk's": 0.782, "quanta_with_the_chemical_potential_shifted_by_eV": {"-0.2": 15.1, "-0.1": 14.3, "+0.1": 13.1, "+0.2": 10.5}, "conductivity_over_the_bulk's_if_all_states_had_one_lifetime": 0.512}}, "density_of_states_at_the_chemical_potential_per_eV_and_atom_of_the_conductor": 1.11, "the_bulk's_density_of_states": 0.787}}, "agreement_on_the_conductance_per_area": {"[100]": {"range_across_methods_as_percent_of_their_mean": 8, "it_is": "below the bulk's in every method"}}, "inside_the_wire": {"about": "In r²SCAN. The shares of the conductance along [100] weigh each state by its projections on the atoms' spheres, which favour d orbitals.", "a_bond_joins_atoms_of_the_ideal_cut_within_A": 3.1, "percent_of_the_bulk's_bonds_lost": 22, "mean_change_in_a_bond's_length_percent": -1.2, "widest_distance_across_between_nuclei_A": 11.4, "percent_of_atoms_that_lost_a_bond": 67, "percent_of_the_conductance_on_those": 71}, "structure_in_r²SCAN": {"repeat_A": [[2.983, 0.0, 0.0]], "currents'_directions": {"[100]": [1.0, 0.0, 0.0]}, "atoms_A": [["Al", 1.492, 5.939, 9.916], ["Ru", 0.0, 4.494, 11.399], ["Ru", 0.0, 4.494, 8.433], ["Ru", 0.0, 7.418, 11.406], ["Ru", 0.0, 7.418, 8.426], ["Al", 1.492, 3.03, 9.916], ["Al", 1.492, 5.95, 12.882], ["Al", 1.492, 5.95, 6.95], ["Al", 1.492, 8.758, 9.916], ["Al", 1.492, 3.005, 12.887], ["Al", 1.492, 3.006, 6.945], ["Al", 1.492, 8.958, 12.823], ["Al", 1.492, 8.958, 7.01], ["Ru", 0.0, 1.55, 11.43], ["Ru", 0.0, 1.55, 8.402], ["Ru", 0.0, 4.444, 14.36], ["Ru", 0.0, 4.444, 5.472], ["Ru", 0.0, 7.533, 14.309], ["Ru", 0.0, 7.533, 5.523], ["Ru", 0.0, 10.35, 11.19], ["Ru", 0.0, 10.35, 8.642], ["Al", 1.492, 0.259, 9.916], ["Al", 1.492, 6.004, 15.606], ["Al", 1.492, 6.005, 4.226]], "their_moments_muB": [0.0, 0.15, 0.15, -0.01, -0.01, -0.01, -0.01, -0.01, 0.02, -0.02, -0.02, 0.01, 0.01, 0.56, 0.56, 0.52, 0.52, 0.59, 0.59, -1.13, -1.13, -0.02, -0.02, -0.02]}, "notes_on_the_results": {"doubts": ["It has moments in r²SCAN, unlike the bulk in these runs. r²SCAN tends to overestimate a metal's moments, so they may be too large or spurious.", "The methods differ by over half on the largest moment, which is part of their spread."]}, "run_times": ["r²SCAN relaxation of a bulk crystal, in VASP (2 atoms): 20 s on 16 vCPUs (AMD EPYC).", "r²SCAN bands of a bulk crystal, in VASP (2 atoms): 431 s on 16 vCPUs (Intel Xeon).", "PBEsol relaxation of a bulk crystal, in VASP, 2 runs (2 atoms): 6 to 12 s each on 16 vCPUs (AMD EPYC, Intel Xeon).", "PBEsol bands of a bulk crystal, in VASP (2 atoms): 132 s on 16 vCPUs (Intel Xeon).", "RPBE relaxation of a bulk crystal, in VASP, 2 runs (2 atoms): 7 to 16 s each on 16 vCPUs (AMD EPYC).", "RPBE bands of a bulk crystal, in VASP (2 atoms): 176 s on 16 vCPUs (Intel Xeon).", "PBEsol bands with spin–orbit coupling of a bulk crystal, in VASP (2 atoms): 924 s on 16 vCPUs (AMD EPYC).", "PBEsol relaxation of a wire, in VASP, 2 runs (24 atoms): 338 to 549 s each on 32 vCPUs (AMD EPYC).", "r²SCAN relaxation of a wire, in VASP, 2 runs (24 atoms): 741 to 1,378 s each on 32 vCPUs (AMD EPYC).", "r²SCAN single point of a wire, in VASP, 5 runs (24 atoms): 884 to 1,909 s each on 32 vCPUs (AMD EPYC, Intel Xeon).", "r²SCAN bands of a wire, in VASP (24 atoms): 4,188 s on 32 vCPUs (AMD EPYC).", "r²SCAN single point of a bulk crystal, in VASP (2 atoms): 65 s on 16 vCPUs (AMD EPYC).", "PBEsol bands of a wire, in VASP (24 atoms): 1,674 s on 32 vCPUs (Intel Xeon).", "PBEsol single point of a wire, in VASP (24 atoms): 434 s on 32 vCPUs (AMD EPYC).", "PBEsol single point of a bulk crystal, in VASP (2 atoms): 18 s on 16 vCPUs (AMD EPYC).", "RPBE bands of a wire, in VASP (24 atoms): 2,484 s on 32 vCPUs (AMD EPYC).", "RPBE single point of a wire, in VASP (24 atoms): 549 s on 32 vCPUs (AMD EPYC).", "RPBE single point of a bulk crystal, in VASP (2 atoms): 31 s on 16 vCPUs (AMD EPYC).", "PBEsol bands with spin–orbit coupling of a wire, in VASP (24 atoms): 3,561 s on 32 vCPUs (AMD EPYC)."]}